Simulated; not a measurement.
{"material": "amorphous SiO₂/largely crystalline HfO₂ with an oxide layer of 75% V and 25% Dy", "family": "dipole layers between amorphous silica and largely crystalline hafnia", "design": {"dopant": "V", "codopant": "Dy", "share": 25}, "added_cations_1e14_per_cm2": {"Dy": 1.81, "V": 5.44}, "method": "Learned potentials made this structure. NEP89 quenched the two films, and PET-MAD relaxed them, and then, with every mass set to 25 u, melted the middle of the stack at 5000 K, held it at 3200 K for 4.5 ps, cooled it to 1400 K in 9 ps and then to 100 K, and relaxed it. r²SCAN in our DFT code at 500 eV (PAW, Γ point, dipole correction) then relaxed it for up to 12 steps, towards 0.12 eV/Å. Atoms tagged 0 stayed where the potentials put them, and those tagged 2 moved as one body. The undoped stacks' and crystalline oxides' values were calculated beforehand in our DFT code, with the same PAW files. A threshold shift is the vacuum step of a blank, which is the same stack with a layer of HfO₂, less this stack's. The learned potential is poor for open 4f shells, so it melted Y in place of Dy, and only the DFT relaxation tells the two apart. There Dy is trivalent, with its 4f electrons held in the core, so their levels are left out of the gap.", "check_against_measurements": "This method missed its check: for six elements, differences between mean shifts were 0.32 V off, where 0.25 was allowed and predicting no change gives 0.44. That supports a large change's direction, and not its size. The other quantities are unchecked. Measured with Dy alone, in other stacks: about −0.25 V from a 1 nm cap, of which an unknown share reached the interface (Van Elshocht et al., Journal of Vacuum Science and Technology B 27, 209, 2009). No measured shift was compared for V.", "limits": "There is no silicon channel, gate metal or fixed charge, and the layer was put at the interface by hand. The potentials have no explicit long-range electrostatics. PET-MAD's energies favour large dipoles more than r²SCAN's do, so it probably exaggerates differences between layers. The slab's free faces can set its gap. The melt's height is fixed by an assumed volume for each oxide, which the added thickness mostly repeats.", "note": "This is one small glass. Its step scatters from glass to glass by 0.6 to 1.2 V, depending on the layer, so only the mean of many is a prediction. A state's shares are as our DFT code divides it among the atoms, and another division would give other shares.", "caution": "Some of these results are doubtful; see the notes after them.", "zero_of_the_shifts": "The blank only adds HfO₂ to HfO₂, which should shift nothing, yet its vacuum step lies 0.26 ± 0.05 V from that of the stack with no layer, for an unknown cause. So the zero of these shifts is unsure by about that much, and those from the blank were mostly more negative than the measured ones. This layer's mean shift is negative from the blank and positive from the stack with no layer, so the calculation doesn't show which way it moves a threshold.", "threshold_shift_of_all_cells_V": {"mean": -0.246, "standard_error": 0.07, "cells": 124, "mean_from_the_stack_with_no_layer": 0.017}, "r2SCAN": {"vacuum_step_hafnia_less_silica_eV": -0.609, "slab_gap_eV": 1.934, "highest_filled_state_shares": {"Si": 0.0, "O": 0.95, "Hf": 0.05, "Dy": 0.0, "V": 0.0}, "lowest_empty_state_shares": {"Si": 0.0, "O": 0.25, "Hf": 0.01, "Dy": 0.0, "V": 0.73}, "threshold_shift_V": -1.793, "largest_force_left_eV_per_angstrom": 0.068, "dopants": {"Dy": {"effective_coordination_number": 4.56, "oxygen_bond_angstrom": 2.228, "share_of_its_oxygens_on_Si": 0.4, "share_of_its_oxygens_on_Hf": 0.5}, "V": {"effective_coordination_number": 3.79, "oxygen_bond_angstrom": 1.709, "share_of_its_oxygens_on_Si": 0.26, "share_of_its_oxygens_on_Hf": 0.48}}, "Si_O_Si_bridges": 42, "oxygens_on_one_Si": 12, "O_O_bonds": 0}, "structure_from_the_learned_potentials": {"cell_angstrom": [10.5, 10.5, 30.0], "elements": "Si O O O O O Si Si Si O O Si O O O O Si O Si O O Si Si O O O Si O O Si O O Si Si O Si O Si O O Si Si Si O O O O O Si O O O O O O O O O Si O O O Si O Si O Si O O O Si O Hf Hf Hf O O O O O O O O O O O O Hf Hf Hf O O Hf Hf Hf O Hf Hf O Hf Hf O O O O O Hf O O O Hf Hf O Hf O O O Hf O Hf O O O O O O O O Hf O O O O O O Hf Hf Hf O Hf O O O O O Dy O O V O O O V O O V O O V O O V O O O Dy O V O O", "tags": "11100010111010010101100000010100011110001100100101010010101101101001010122221122211221111112112221212121112211112111221221111222221221212221112211111111111111111111111111", "positions_angstrom": [[9.888, 6.301, 10.883], [9.198, 5.208, 9.905], [5.337, 9.553, 10.373], [1.648, 9.165, 5.73], [3.771, 7.743, 5.352], [7.476, 1.032, 5.993], [2.718, 0.88, 11.985], [8.667, 5.42, 8.406], [8.155, 10.439, 13.162], [10.02, 3.285, 11.655], [5.201, 3.759, 11.232], [5.131, 8.196, 6.139], [9.044, 1.251, 12.683], [7.151, 5.95, 8.286], [3.136, 3.356, 7.296], [9.001, 9.277, 12.374], [9.757, 3.975, 6.384], [8.075, 10.491, 14.756], [4.71, 3.02, 7.268], [3.702, 1.695, 10.939], [2.084, 4.409, 9.422], [0.182, 9.459, 6.346], [2.316, 7.725, 6.049], [6.136, 0.165, 8.015], [9.752, 8.157, 6.009], [8.655, 4.036, 7.573], [6.038, 0.501, 6.456], [1.307, 1.654, 12.242], [9.465, 2.635, 5.579], [2.408, 5.598, 10.449], [4.958, 1.707, 6.33], [1.26, 6.576, 5.629], [10.224, 6.617, 6.194], [5.808, 8.993, 11.874], [9.075, 4.307, 14.448], [5.069, 2.389, 10.383], [7.696, 2.422, 16.305], [5.891, 5.716, 7.298], [1.317, 1.88, 8.597], [0.708, 3.971, 7.101], [6.441, 10.489, 9.604], [4.533, 4.516, 12.492], [0.189, 0.71, 8.756], [9.818, 6.382, 7.765], [2.408, 9.92, 11.458], [0.458, 9.828, 7.922], [9.933, 0.17, 5.63], [6.362, 1.411, 10.403], [9.016, 1.282, 6.347], [9.305, 5.958, 12.338], [6.062, 6.858, 6.124], [10.303, 0.746, 10.33], [9.345, 1.273, 7.967], [4.539, 5.926, 8.189], [3.242, 6.997, 9.998], [2.402, 7.455, 7.659], [9.472, 7.758, 10.35], [9.585, 5.311, 5.456], [10.285, 1.668, 11.698], [3.173, 5.235, 11.834], [4.741, 8.423, 7.71], [5.416, 5.7, 13.148], [4.902, 7.64, 17.09], [5.104, 2.772, 8.812], [8.344, 8.7, 11.007], [5.697, 9.625, 5.633], [1.774, 3.389, 8.166], [1.026, 6.296, 10.951], [5.662, 4.224, 6.698], [6.99, 7.914, 11.455], [3.788, 7.325, 8.466], [7.9, 9.803, 9.875], [4.445, 4.472, 24.208], [7.946, 9.724, 24.226], [6.195, 1.808, 23.111], [7.945, 0.692, 22.834], [2.416, 7.008, 20.939], [2.649, 9.664, 20.272], [6.197, 8.43, 24.595], [4.446, 3.219, 22.623], [7.949, 8.474, 22.641], [6.235, 6.77, 17.596], [0.959, 4.918, 18.146], [6.193, 5.619, 24.64], [6.192, 0.373, 24.647], [8.086, 1.746, 18.964], [6.047, 1.996, 21.069], [1.44, 3.023, 17.484], [2.602, 6.022, 19.178], [6.315, 5.772, 19.344], [6.284, 9.751, 20.249], [4.445, 0.692, 22.826], [9.748, 6.046, 19.053], [9.861, 0.984, 19.324], [4.445, 9.726, 24.223], [0.945, 0.693, 22.827], [0.945, 4.473, 24.213], [7.663, 3.033, 20.446], [4.448, 8.472, 22.639], [4.367, 0.084, 20.593], [7.944, 4.472, 24.211], [2.408, 4.258, 20.6], [2.695, 0.376, 24.644], [0.261, 10.47, 15.014], [9.772, 9.742, 20.226], [6.516, 7.071, 20.882], [2.697, 7.062, 23.12], [9.692, 3.18, 24.586], [8.107, 4.981, 19.929], [10.419, 4.769, 20.575], [4.252, 3.156, 19.938], [1.055, 8.507, 20.527], [9.698, 8.432, 24.596], [7.861, 8.572, 20.526], [6.139, 3.683, 19.181], [6.644, 4.856, 15.499], [7.946, 5.947, 22.828], [9.694, 1.81, 23.115], [0.924, 2.429, 19.407], [9.697, 7.063, 23.121], [2.697, 5.621, 24.641], [0.308, 1.024, 17.569], [9.663, 7.254, 20.958], [10.1, 3.029, 16.295], [3.109, 1.752, 21.024], [2.696, 3.18, 24.579], [0.941, 3.22, 22.629], [9.696, 0.375, 24.648], [2.695, 1.809, 23.109], [7.945, 3.22, 22.626], [9.652, 8.055, 16.084], [9.695, 5.62, 24.641], [0.947, 5.945, 22.827], [8.336, 7.602, 18.703], [0.946, 8.471, 22.639], [9.404, 0.927, 16.049], [0.945, 9.727, 24.222], [6.196, 7.063, 23.119], [6.194, 3.178, 24.58], [7.842, 8.286, 16.785], [4.446, 5.336, 19.836], [4.649, 1.2, 18.968], [4.447, 5.945, 22.822], [2.695, 8.433, 24.593], [0.865, 7.313, 18.928], [2.585, 8.033, 12.284], [3.695, 7.323, 18.098], [5.681, 9.099, 16.987], [8.94, 4.252, 12.71], [4.926, 1.622, 15.732], [1.866, 8.677, 16.289], [7.45, 3.868, 12.414], [3.715, 2.115, 14.724], [3.424, 0.895, 13.489], [8.272, 10.222, 17.336], [5.996, 6.19, 14.781], [4.109, 3.516, 13.699], [8.754, 5.08, 17.316], [0.634, 8.75, 15.287], [2.371, 2.503, 15.691], [1.124, 8.008, 13.814], [8.571, 3.906, 16.108], [6.622, 10.237, 12.608], [7.141, 7.416, 14.971], [4.607, 6.902, 15.64], [6.218, 0.874, 17.498], [4.617, 8.386, 12.7], [0.916, 3.511, 20.81], [9.63, 2.163, 21.029], [3.213, 3.49, 18.249]]}, "structure_after_r2SCAN": {"cell_angstrom": [10.5, 10.5, 30.0], "elements": "Si O O O O O Si Si Si O O Si O O O O Si O Si O O Si Si O O O Si O O Si O O Si Si O Si O Si O O Si Si Si O O O O O Si O O O O O O O O O Si O O O Si O Si O Si O O O Si O Hf Hf Hf O O O O O O O O O O O O Hf Hf Hf O O Hf Hf Hf O Hf Hf O Hf Hf O O O O O Hf O O O Hf Hf O Hf O O O Hf O Hf O O O O O O O O Hf O O O O O O Hf Hf Hf O Hf O O O O O Dy O O V O O O V O O V O O V O O V O O O Dy O V O O", "tags": "11100010111010010101100000010100011110001100100101010010101101101001010122221122211221111112112221212121112211112111221221111222221221212221112211111111111111111111111111", "positions_angstrom": [[9.946, 6.252, 10.842], [9.238, 5.147, 9.884], [5.409, 9.489, 10.366], [1.648, 9.165, 5.73], [3.771, 7.743, 5.352], [7.476, 1.032, 5.993], [2.818, 0.743, 11.908], [8.667, 5.42, 8.406], [8.302, 10.272, 13.124], [10.117, 3.154, 11.583], [5.24, 3.668, 11.206], [5.131, 8.196, 6.139], [9.21, 1.119, 12.772], [7.151, 5.95, 8.286], [3.136, 3.356, 7.296], [9.135, 9.182, 12.238], [9.757, 3.975, 6.384], [8.228, 10.144, 14.71], [4.71, 3.02, 7.268], [3.727, 1.592, 10.831], [2.113, 4.376, 9.427], [0.182, 9.459, 6.346], [2.316, 7.725, 6.049], [6.136, 0.165, 8.015], [9.752, 8.157, 6.009], [8.655, 4.036, 7.573], [6.038, 0.501, 6.456], [1.419, 1.51, 12.246], [9.465, 2.635, 5.579], [2.459, 5.553, 10.45], [4.958, 1.707, 6.33], [1.26, 6.576, 5.629], [10.224, 6.617, 6.194], [5.934, 8.919, 11.843], [9.301, 4.094, 14.302], [5.101, 2.316, 10.35], [7.932, 2.087, 16.122], [5.891, 5.716, 7.298], [1.317, 1.88, 8.597], [0.708, 3.971, 7.101], [6.485, 10.442, 9.581], [4.612, 4.436, 12.464], [0.189, 0.71, 8.756], [9.818, 6.382, 7.765], [2.488, 9.78, 11.401], [0.458, 9.828, 7.922], [9.933, 0.17, 5.63], [6.407, 1.36, 10.377], [9.016, 1.282, 6.347], [9.375, 5.903, 12.297], [6.062, 6.858, 6.124], [10.346, 0.668, 10.334], [9.345, 1.273, 7.967], [4.539, 5.926, 8.189], [3.272, 6.972, 10.001], [2.402, 7.455, 7.659], [9.535, 7.679, 10.227], [9.585, 5.311, 5.456], [10.395, 1.552, 11.718], [3.255, 5.192, 11.821], [4.741, 8.423, 7.71], [5.567, 5.589, 13.053], [5.192, 7.314, 17.016], [5.104, 2.772, 8.812], [8.428, 8.634, 10.889], [5.697, 9.625, 5.633], [1.774, 3.389, 8.166], [1.076, 6.236, 10.937], [5.662, 4.224, 6.698], [7.091, 7.842, 11.369], [3.788, 7.325, 8.466], [7.953, 9.747, 9.781], [4.753, 3.974, 24.03], [8.253, 9.226, 24.048], [6.503, 1.309, 22.933], [8.253, 0.194, 22.655], [2.71, 6.529, 20.767], [2.976, 9.202, 20.114], [6.505, 7.932, 24.417], [4.754, 2.721, 22.445], [8.257, 7.975, 22.462], [6.526, 6.429, 17.474], [1.145, 4.479, 18.014], [6.501, 5.121, 24.462], [6.5, -0.125, 24.469], [8.374, 1.378, 18.762], [6.347, 1.522, 20.884], [1.665, 2.644, 17.353], [2.895, 5.543, 19.025], [6.57, 5.336, 19.178], [6.612, 9.317, 20.073], [4.753, 0.193, 22.648], [10.027, 5.634, 18.936], [10.11, 0.524, 19.123], [4.753, 9.228, 24.045], [1.253, 0.195, 22.648], [1.253, 3.975, 24.035], [7.943, 2.598, 20.276], [4.756, 7.973, 22.461], [4.688, -0.347, 20.4], [8.252, 3.973, 24.033], [2.663, 3.789, 20.459], [3.003, -0.122, 24.466], [0.453, 10.103, 14.822], [10.083, 9.284, 20.042], [6.819, 6.619, 20.705], [3.005, 6.564, 22.942], [10.0, 2.682, 24.408], [8.363, 4.547, 19.75], [10.644, 4.267, 20.437], [4.525, 2.716, 19.782], [1.381, 8.06, 20.358], [10.006, 7.934, 24.418], [8.166, 8.133, 20.375], [6.401, 3.241, 19.012], [6.872, 4.541, 15.336], [8.254, 5.449, 22.65], [10.002, 1.312, 22.937], [1.207, 1.941, 19.241], [10.005, 6.565, 22.943], [3.005, 5.122, 24.463], [0.556, 0.67, 17.358], [9.971, 6.779, 20.782], [10.339, 2.699, 16.081], [3.418, 1.285, 20.841], [3.004, 2.682, 24.4], [1.249, 2.722, 22.451], [10.004, -0.123, 24.47], [3.003, 1.311, 22.931], [8.253, 2.722, 22.448], [9.962, 7.686, 16.022], [10.003, 5.122, 24.463], [1.255, 5.446, 22.649], [8.656, 7.209, 18.551], [1.254, 7.972, 22.461], [9.657, 0.622, 15.877], [1.253, 9.228, 24.044], [6.504, 6.564, 22.941], [6.502, 2.68, 24.402], [8.146, 7.954, 16.689], [4.728, 4.886, 19.729], [4.932, 0.799, 18.776], [4.755, 5.447, 22.644], [3.003, 7.934, 24.415], [1.179, 6.858, 18.771], [2.786, 7.91, 12.262], [4.002, 6.91, 18.008], [5.966, 8.774, 16.912], [9.048, 4.168, 12.598], [5.19, 1.406, 15.568], [2.1, 8.526, 16.336], [7.554, 3.764, 12.338], [3.957, 1.92, 14.601], [3.652, 0.737, 13.338], [8.598, 9.884, 17.223], [6.249, 5.924, 14.683], [4.213, 3.423, 13.664], [8.967, 4.719, 17.158], [0.912, 8.441, 15.276], [2.594, 2.171, 15.551], [1.482, 7.621, 13.88], [8.801, 3.578, 15.94], [6.774, 10.156, 12.546], [7.429, 7.112, 14.869], [4.872, 6.624, 15.548], [6.511, 0.543, 17.316], [4.782, 8.309, 12.714], [1.174, 3.032, 20.647], [9.913, 1.665, 20.844], [3.434, 3.181, 18.111]]}, "notes_on_the_results": {"known_limit": "Where our DFT code holds a lanthanide's 4f shell in the core, it uses pslibrary's PAW files with an added f projector. That projector was set by agreement with VASP, so a repeat in VASP isn't wholly independent. "}, "run_times": ["melt and quench of 2 cells with the learned potential PET-MAD, 64 runs (170 atoms): 2,067 to 5,485 s each on 4 vCPUs (AMD EPYC, Intel Xeon).", "r²SCAN relaxation in our DFT code, 127 runs (170 atoms): 118 to 1,572 s each on 16 vCPUs (AMD EPYC, Intel Xeon).", "HSE06 single point in our DFT code, 4 runs (170 atoms): 917 to 1,765 s each on 16 vCPUs (AMD EPYC, Intel Xeon)."]}